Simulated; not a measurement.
{"formula": "Ag2CuTeSe4", "space_group": "I-4", "property": "Bader charges", "method": {"name": "r²SCAN+rVV10, with Bader's analysis of the density", "program": "our DFT code", "known_error": "In our tests on over 100 crystals, our DFT code's and VASP's mean charges of an element differed by 0.01 e in the median, and by about 0.3 e at most, in perchlorates, where our DFT code's match a calculation with all the electrons."}, "notes": ["A Bader charge is not an oxidation state: in a salt it's usually smaller, and in an alloy it also counts how the atoms share the space.", "Our own script averages the atoms' charges, and gives any maximum of the density on a bond between two like atoms of a non-metal or metalloid to those atoms.", "Electrons between the atoms, as in an electride, count as an atom's unless the density has a maximum there.", "The values leave out spin–orbit coupling."], "values": {"mean_charges_e": {"Ag": 0.33, "Cu": 0.46, "Te": 0.77, "Se": -0.47}, "mean_basin_volumes_Å3": {"Ag": 23.2, "Cu": 14.9, "Te": 28.7, "Se": 29.2}}, "structure": {"cell": {"a": 6.025, "c": 11.402}, "sites": [["Ag", "2a", 0, 0, 0], ["Ag", "2c", 0, 0.5, 0.25], ["Cu", "2b", 0, 0, 0.5], ["Te", "2d", 0, 0.5, 0.75], ["Se", "8g", 0.2298, 0.2372, 0.3873]], "relaxed_in": "r²SCAN+rVV10", "starting_structure": "a calculated one from the Alexandria database"}, "ground_state": {"method": "r²SCAN+rVV10", "program": "our DFT code", "energy_above_hull_meV_per_atom": 112, "magnetic_order": "none"}, "run_times": {"this_property": ["Our DFT code, r²SCAN+rVV10 single point with Bader charges (8 atoms, 432 k-points): 17 s on 16 vCPUs (AMD EPYC)."]}}